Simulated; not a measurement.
{"formula": "La2MgZr", "space_group": "P4/mmm", "property": "plasma frequency and Fermi velocity", "method": {"name": "r²SCAN", "program": "The DFT code and BoltzTraP2 26.3.1", "known_error": "In our tests on 28 metals, its plasma frequencies missed the measured ones by 13% in the median and were mostly too high, most of all in the magnets Fe and FeSn, at 1.7 and 2.6 times the measured."}, "notes": ["BoltzTraP2 interpolated the bands from 2660 irreducible k-points. The sums over the Fermi surface are at 300 K, without spin–orbit coupling. The plasma frequency is Drude's, unscreened. All electrons are taken to have one mean free path λ, which isn't calculated. Correlations that make electrons heavier are left out."], "structure": {"cell": {"a": 3.445, "c": 10.1}, "sites": [["La", "2g", 0, 0, 0.2563], ["Mg", "1c", 0.5, 0.5, 0], ["Zr", "1d", 0.5, 0.5, 0.5]], "relaxed_in": "r²SCAN", "starting_structure": "a calculated one from the Alexandria database"}, "values": {"plasma_frequency_eV": 4.05, "rms_fermi_velocity_1e5_m_per_s": 4.17, "resistivity_times_mean_free_path_1e-16_ohm_m2": 13.3, "lowest_plasma_frequency_eV": 3.39, "highest_plasma_frequency_eV": 4.34, "resistivity_times_mean_free_path_along_best_axis_1e-16_ohm_m2": 11.6, "resistivity_times_mean_free_path_along_worst_axis_1e-16_ohm_m2": 18.5}, "ground_state": {"method": "r²SCAN", "program": "dft", "energy_above_hull_meV_per_atom": 130, "magnetic_order": "none"}, "notes_on_the_results": {"notes": ["The plasma frequency is 4.34 eV in the ab plane and 3.39 along c, with a root mean square of 4.05. On their own k-mesh, these sums have 1.08 states per eV and atom at the Fermi level.", "The resistivity times λ is 11.6 × 10⁻¹⁶ Ω m² in the ab plane and 18.5 along c, with a harmonic mean of 13.3."]}, "run_times": {"this_property": ["r²SCAN single point with band energies, 7 runs (4 atoms, 384 k-points): from 13 s (bands at 72 k-points) to 27 s (bands at 320 k-points) on 4 vCPUs (Intel Xeon), summing to 2.4 min.", "r²SCAN single point with band energies, 2 runs (4 atoms, 384 k-points): 11 s (bands at 2,660 k-points) and 15 s (bands at 1,050 k-points) on 16 vCPUs.", "BoltzTraP2, band interpolation and Boltzmann transport, 5 runs (4 atoms, 5 bands): from 3 s (72 irreducible k-points) to 51 s (2,660 irreducible k-points) on 4 vCPUs (AMD EPYC), summing to 71 s.", "Together these used 21 vCPU-minutes."]}}